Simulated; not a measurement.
{"formula": "Zn2SnSiP4", "space_group": "I-4", "property": "point defect", "of": {"defect": "Zn vacancy", "site": ["Zn", "2c", 0, 0.5, 0.25]}, "method": {"name": "HSE06 supercell at one k-point, with the atoms held where r²SCAN left them after a search in PBEsol, and corrected for its size", "program": "VASP 6.6.1, with our DFT code for the band gap and the permittivities, and pydefect 0.10.1 for the correction", "known_error": "This sort of defect wasn't checked systematically, but donors' levels deeper than 0.1 eV were 0.3 eV from measured ones on average, and anion vacancies' 0.5 eV."}, "notes": ["At a charge of 0 or above, the vacancy's holes can bond the anions around it in many ways. So further starting structures brought those anions together, or moved one towards the empty site. The most promising new structures, if any, were also relaxed in r²SCAN, and count where it finds them clearly lower. A still lower one isn't ruled out.", "The remaining notes are on the crystal's structure and ground state.", "The gap in r²SCAN is typically 20 to 30% too narrow, by our tests."], "caution": "Some of these results are doubtful; see the notes after them.", "values": {"host_band_gap_eV": 1.95, "stable_charges": [2, -1, -2], "further_charges_may_be_stable": true, "transition_levels": [{"charges": "+2/-1", "above_valence_band_eV": null, "below_conduction_band_eV": null}, {"charges": "-1/-2", "above_valence_band_eV": null, "below_conduction_band_eV": null}]}, "structure": {"cell": {"a": 5.512, "c": 10.9}, "sites": [["Zn", "2a", 0, 0, 0], ["Zn", "2c", 0, 0.5, 0.25], ["Sn", "2b", 0, 0, 0.5], ["Si", "2d", 0, 0.5, 0.75], ["P", "8g", 0.2284, 0.2482, 0.8667]], "relaxed_in": "r²SCAN", "starting_structure": "a calculated one from the Open Quantum Materials Database"}, "ground_state": {"method": "r²SCAN", "program": "our DFT code", "energy_above_hull_meV_per_atom": 9, "magnetic_order": "none"}, "notes_on_the_results": {"notes": ["Charges from +2 to −2 were calculated, in a supercell of 48 atoms whose images lie 10.3 Å apart. There, at one mean-value k-point, away from Γ, VASP relaxed 25 defect structures with PBEsol, and then, with r²SCAN, the best at each charge that the defect held. A relaxation stops, often at its first step in the second functional, once it is predicted to gain under 4 meV more in the first or 8 meV in the second, and that gain is counted. One that runs out of steps may have up to 50 meV left. The size correction (after Kumagai and Oba) uses a static permittivity of 12.1. Of two sites it is on the one that is lowest at a charge of −2, by 0.04 eV in PBEsol. Its other charges were started only there, and on another site its levels may differ.", "VASP then ran HSE06 on five of the defect's structures and on the perfect cell, with the atoms held. Those are the states that were stable in r²SCAN or might become so, and the hybrid hasn't tested any other charge. The valence-band top is the perfect cell's highest level, moved by r²SCAN's step from its k-point to the true top, and the gap of 1.9 eV is HSE06's by our DFT code. These values leave out spin–orbit coupling, which narrows the ground state's gap by 0.02 eV.", "A hybrid can put a charge's structures and spins in another order than r²SCAN does, and tends to favour bonds between anions. So any other one that r²SCAN had relaxed was to be repeated too, if by r²SCAN's differences of energy it would come within 0.2 eV of being stable in HSE06, or within 0.8 eV where it has more such bonds than r²SCAN's choice. That added one run, at a charge of 0, but that changes none of the stable states.", "As the Fermi level rises through the gap, the defect's charge goes from +2 to −1, then −2.", "At a charge of −2, its 4 nearest P (at first 2.39 Å away) move about 0.1 Å inwards. At a charge of −1, with one unpaired electron and 31% of the atoms' spin on one P, its 4 nearest P (at first 2.39 Å away) move about 0.1 Å inwards. At a charge of +2, one P atom nearby moves 2.5 Å, into the empty site, and then has 3 P at 2.24 to 2.34 Å.", "At a charge of −1 a carrier has a wide orbital, which in so small a cell gains up to 0.13 eV too much by exchange with itself, so it may be bound that much less.", "At a charge of +2 it has in effect become P on Zn's site beside a vacancy of P. No barrier to that change was calculated, so a plain vacancy may persist, with other levels. Only the nearest neighbours are listed, so longer bonds may be left out.", "The study in r²SCAN has these doubts, which the hybrid hasn't tested. With the Fermi level at the valence-band top, Sn on Zn's site and a distant vacancy of Sn together cost 1.1 eV less, so there this vacancy may turn into such a pair.", "Separate calculations, on this crystal or similar ones, suggest that, at a charge of +2, the vacancy may have a lower structure than this search found. So the values that this is estimated to change most aren't given, and others may be off by some tenths of an eV. The other values and notes are for the structures that were found, which may persist behind a barrier that wasn't calculated."]}, "run_times": {"this_property": ["Our DFT code, r²SCAN single point (8 atoms, 4×4×4 k-mesh): 6 s on 4 vCPUs (Intel Xeon 6975P-C).", "Our DFT code, HSE06 single point with band energies (8 atoms, 5×5×5 k-mesh, bands at 6 k-points): 51 s on 16 vCPUs (AMD EPYC).", "Our DFT code, r²SCAN single point with band energies (8 atoms, 128 k-points, bands at 4 k-points): 5 s on 4 vCPUs (Intel Xeon 6975P-C).", "Our DFT code, r²SCAN DFPT Γ-point phonons, permittivity and Born charges with their ground state (8 atoms, 5×5×5 k-mesh, further k-points of its own for the field's response): 18 s on 16 vCPUs (AMD EPYC).", "pydefect, finite-size charge corrections, 25 runs: 2 to 4 s each on 4 vCPUs (AMD EPYC), summing to 65 s.", "Its runs, timed or not, include those on the perfect crystal, and the semilocal search for the defect's structures."]}}